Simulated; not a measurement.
{"formula": "Mn2O3F", "space_group": "C2", "property": "plasma frequency and Fermi velocity", "method": {"name": "r²SCAN+U (U = 1.7 eV on Mn)", "program": "The DFT code and BoltzTraP2 26.3.1", "known_error": "In our tests on 28 metals, its plasma frequencies missed the measured ones by 13% in the median and were mostly too high, most of all in the magnets Fe and FeSn, at 1.7 and 2.6 times the measured."}, "notes": ["BoltzTraP2 interpolated the bands from 693 irreducible k-points. The sums over the Fermi surface are at 300 K, without spin–orbit coupling. The plasma frequency is Drude's, unscreened. All electrons are taken to have one mean free path λ, which isn't calculated. Correlations that make electrons heavier are left out.", "These figures depend on the U, and this method can leave a real Mott insulator metallic.", "These are the figures of the magnetic order that is given, and can change much with that order.", "The remaining notes are on the crystal's structure and ground state.", "r²SCAN+U can choose the wrong magnetic order, or give one to a crystal that really has none."], "caution": "The crystal's structure or ground state is in some doubt; see the notes after the results.", "values": {"plasma_frequency_eV": 1.24, "rms_fermi_velocity_1e5_m_per_s": 1.83, "resistivity_times_mean_free_path_1e-16_ohm_m2": 63.6, "lowest_plasma_frequency_eV": 0.86, "highest_plasma_frequency_eV": 1.52, "resistivity_times_mean_free_path_along_best_axis_1e-16_ohm_m2": 45.2, "resistivity_times_mean_free_path_along_worst_axis_1e-16_ohm_m2": 124, "spin_polarisation_of_current_percent": 100}, "structure": {"cell": {"a": 8.596, "b": 6.525, "c": 8.621, "beta": 92.65}, "sites": [["Mn", "2a", 0, 0, 0], ["Mn", "2b", 0, 0.4551, 0.5], ["Mn", "4c", 0.1248, 0.4711, 0.1244], ["Mn", "4c", 0.1256, 0.9884, 0.6261], ["Mn", "4c", 0.2496, 0.4519, 0.7491], ["O", "2a", 0, 0.2853, 0], ["O", "2b", 0, 0.1677, 0.5], ["O", "4c", 0.0275, 0.9764, 0.2223], ["O", "4c", 0.0285, 0.4643, 0.7202], ["O", "4c", 0.2221, 0.9786, 0.0304], ["O", "4c", 0.2226, 0.463, 0.526], ["O", "4c", 0.2476, 0.6627, 0.2506], ["F", "2a", 0, 0.6999, 0], ["F", "2b", 0, 0.7764, 0.5], ["F", "4c", 0.2399, 0.7573, 0.7424]], "relaxed_in": "r²SCAN+U (U = 1.7 eV on Mn)", "starting_structure": "a calculated one from the Materials Project"}, "ground_state": {"method": "r²SCAN+U", "program": "dft", "energy_above_hull_meV_per_atom": 44, "magnetic_order": "ferromagnetic", "kind_of_order_is_decided_in_this_method": false}, "notes_on_the_results": {"notes": ["The plasma frequency is 1.52 eV at 14° from [10−1], 1.24 at 14° from [101] and 0.86 along b, with a root mean square of 1.24.", "The resistivity times λ is 45.2 × 10⁻¹⁶ Ω m² at 18° from [10−1], 58.8 at 18° from [101] and 124 along b, with a harmonic mean of 63.6.", "The mean plasma frequency is 1.24 eV for the majority spin and 0.00 eV for the minority spin, which add in squares. In these sums the two spins have 0.18 and 0.00 states per eV and atom. With one relaxation time, the current's spin polarisation is 100%, in favour of the majority spin.", "The remaining notes are on the crystal's structure and ground state.", "Another structure of this formula, one from the Materials Project in space group Amm2, lies 10 meV per atom below the crystal.", "The crystal comes out as a metal with its U, which suits insulators: a U favours moments, and an order of charges or orbitals that would open a gap can be missed."]}, "run_times": {"this_property": ["r²SCAN+U single point with band energies, 6 runs (24 atoms, 360 k-points, spin-polarised): from 77 s (bands at 95 k-points) to 4.5 min (bands at 347 k-points) on 16 vCPUs, summing to 18 min.", "BoltzTraP2, band interpolation and Boltzmann transport, 3 runs (24 atoms): from 3 s (5 bands, 95 irreducible k-points) to 3 s (5 bands, 693 irreducible k-points) on 4 vCPUs (AMD EPYC), summing to 9 s.", "Together these used 4.8 vCPU-hours."]}}